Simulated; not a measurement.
{"formula": "Rb3CuMn2Cl9", "space_group": "C2/m", "property": "refractive index and optical absorption", "method": {"name": "r²SCAN+U by independent particles, moved to HSE06's gap, without excitons, local fields, phonons or spin–orbit coupling", "program": "dft", "known_error": "We have no test on magnets, and in our tests on 54 other crystals with direct gaps over 1.2 eV, it missed the refractive index measured below the gap by 3% on average."}, "notes": ["HSE06 can hold up moments and open a false gap in a compound that is really a metal, as many with one d electron or a mixed valence are.", "The onsets share the error of HSE06's gap. In our tests on 44 magnetic insulators of 3d metals, HSE06 missed the measured gap, mostly an edge of absorption, by 0.7 eV on average, and was usually too wide.", "The remaining notes are on the crystal's structure and ground state.", "r²SCAN binds monovalent Cu in halides too weakly against divalent Cu and the metal, by 0.3 to 0.5 eV for each Cu atom in our tests against measurement. So it makes the real CuCl, CuBr and CuI unstable, and halides with less Cu too stable.", "r²SCAN+U can choose the wrong magnetic order, or give one to a crystal that really has none."], "caution": "Some of these results are doubtful; see the notes after them.", "values": {"refractive_index_at_long_wavelengths": 1.99, "electronic_permittivity": 3.96, "refractive_index_at_589_nm": 2.51, "refractive_index_at_589_nm_by_polarisation": {"at 15° from c": 1.81, "at 13° from a": 2.19, "along b": 3.52}, "birefringence_at_long_wavelengths": 0.244, "birefringence_at_589_nm": 1.712, "abbe_number": null, "onset_of_direct_absorption_at_1_per_μm_eV": 1.54, "onset_above_band_gap_eV": 0.0, "onset_of_direct_absorption_at_10_per_μm_eV": 2.07, "direct_absorption_at_589_nm_per_μm": 15, "efficiency_of_an_ideal_solar_cell_0.5_μm_thick_by_direct_absorption_percent": 31.2}, "structure": {"cell": {"a": 12.456, "b": 6.971, "c": 8.669, "beta": 92.15}, "sites": [["Rb", "2a", 0, 0, 0], ["Rb", "4i", 0.3298, 0, 0.6681], ["Cu", "2c", 0, 0, 0.5], ["Mn", "4i", 0.3374, 0, 0.1721], ["Cl", "2b", 0, 0.5, 0], ["Cl", "4e", 0.25, 0.25, 0], ["Cl", "4i", 0.185, 0, 0.3377], ["Cl", "8j", 0.0705, 0.2383, 0.6653]], "relaxed_in": "r²SCAN+U (U = 1.7 eV on Mn)", "starting_structure": "a calculated one from the Alexandria database"}, "ground_state": {"method": "r²SCAN+U", "program": "dft", "energy_above_hull_meV_per_atom": 6, "magnetic_order": "antiferromagnetic", "kind_of_order_is_decided_in_this_method": false}, "notes_on_the_results": {"notes": ["Every transition is moved up by 1.07 eV, which makes the least direct gap 1.53 eV, as in HSE06. That is also its band gap.", "The transition across r²SCAN+U's least direct gap is weak: its Kane energy 2|p|²/m is 0.35 eV, as a mean over polarisations. No transition at that point up to 3.0 eV higher has a mean Kane energy of 1 eV.", "Some polarisation reaches 1 per μm at 1.53 eV, and at 1.74 eV all of them do, a spread of 0.21 eV. The first polarisation lies at 30° from c and the last along b, 90° apart.", "Up to 9 eV, the mean ε₂, smoothed by 0.1 eV, has peaks of 3.5 at 2.2 eV and 2.5 at 6.8 eV.", "Light of 589 nm lies above the direct gap, so the index there is the real part of a complex one, which we haven't tested and which can change fast with the wavelength. The mean index doesn't rise from 656 nm to 486, where it is 2.20 and 1.71, so it has no Abbe number.", "The mean indices, the absorption, its onsets and the efficiency are from n and k averaged over the three principal polarisations, whose permittivities are the eigenvalues of the complex tensor. The electronic permittivity is the mean of those eigenvalues in the static limit, and so needn't be the mean index squared. At 589 nm the three polarisations have indices of 1.84, 2.16 and 3.52, and coefficients 4πk/λ of 10, 7.1 and 29 per μm. The principal polarisations aren't all linear here, so their indices differ from those of linear ones, which give the birefringence. The onsets that are given for single polarisations are for linear ones, which needn't be these. Where the polarisations differ much, a real film or powder can be far from their mean, depending on its grains' size and orientation.", "Sunlight (AM1.5G) offers 27.8 mA/cm² above the band gap of 1.53 eV, of which a film 500 nm thick on a mirror, with no reflection at its front, absorbs 27.4. With only the radiative loss of a perfect absorber with that gap, a film's efficiency would be 31.2%. That is as uncertain as the absorption near the edge.", "The shift exceeds the gap that it corrects, so the strength of the absorption near the edge is uncertain. Where that absorption is strong, the index is uncertain too, even at long wavelengths. In a magnet one shift for all transitions is crude, and those within an ion's own shell, which colour many such crystals, are missing.", "The remaining notes are on the crystal's structure and ground state.", "The crystal's relaxation began in space group P-3m1 with 15 atoms in the primitive cell, and didn't keep that symmetry.", "Against the structure on which the magnetic orders were first compared, the lowest one's relaxation strains the crystal by up to 3.3% and shifts atoms by up to 0.25 Å.", "The crystal has moments on Cu, which has no U, and in our tests on such compounds the gap in r²SCAN+U was typically a third of HSE06's."]}, "run_times": {"this_property": ["HSE06 single point with band energies (30 atoms, 12 k-points, bands at 8 k-points, spin-polarised): 76 s on 32 vCPUs (Intel Xeon).", "r²SCAN+U single point with independent-particle optics (30 atoms, 144 k-points, 296 bands, k·p interpolation between the k-points, spin-polarised): 12 min on 16 vCPUs (Intel Xeon).", "r²SCAN+U single point with independent-particle optics (30 atoms, 144 k-points, 1 k-point for the optics, 58 empty bands, spin-polarised): 2.8 min on 16 vCPUs (Intel Xeon).", "Together these used 4.6 vCPU-hours."]}}